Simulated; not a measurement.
{"formula": "RbBe2P3O10", "space_group": "C2/c", "property": "point defect", "of": {"defect": "F on O's site", "site": ["O", "8f", 0.1707, 0.0675, 0.8625]}, "method": {"name": "r²SCAN supercell at one k-point, searched from several starting structures in PBEsol, corrected for its size, and set against HSE06's band edges", "program": "VASP 6.6.1, with our DFT code for the band edges and the permittivity, and pydefect 0.10.1 for the correction"}, "notes": ["The remaining notes are on the crystal's structure and ground state.", "The gap in r²SCAN is typically 20 to 30% too narrow, by our tests."], "values": {"host_band_gap_eV": 7.6, "stable_charges": [1, -1], "transition_levels": [{"charges": "+1/-1", "above_valence_band_eV": 4.56, "below_conduction_band_eV": 3.04}], "formation_energy_with_fermi_level_at_valence_band_top_eV": {"+1": -2.51, "0": 2.51, "-1": 6.61}, "formation_energy_with_fermi_level_in_mid_gap_eV": 1.29, "growth_for_these_energies": {"favours_the_defect": "most", "chemical_potentials_from_elements_at_0_K_eV": {"F": -3.52, "O": -3.19}, "in_equilibrium_with": ["elemental P", "solid BeF₂ from the Materials Project", "solid RbPF₆ (structure by analogy)"]}, "capture_of_a_carrier": {"charge_before": -1, "captures": "hole", "zero_phonon_line_eV": 4.1, "relaxation_energy_eV": 2.56, "mean_phonon_energy_meV": null, "huang_rhys_factor": null, "classical_barrier_to_nonradiative_capture_eV": null, "emission_peak_if_radiative_eV": 1.54, "emission_width_at_300_K_eV": 1.0}}, "structure": {"cell": {"a": 12.213, "b": 8.715, "c": 8.956, "beta": 117.4}, "sites": [["Rb", "4e", 0, 0.2001, 0.25], ["Be", "8f", 0.2438, 0.0438, 0.0623], ["P", "4e", 0, 0.6188, 0.25], ["P", "8f", 0.1828, 0.1849, 0.7467], ["O", "8f", 0.0486, 0.2709, 0.6523], ["O", "8f", 0.106, 0.4727, 0.8763], ["O", "8f", 0.1707, 0.0675, 0.8625], ["O", "8f", 0.1955, 0.115, 0.6018], ["O", "8f", 0.2246, 0.1893, 0.1629]], "relaxed_in": "r²SCAN", "starting_structure": "a measured one from the Crystallography Open Database"}, "ground_state": {"method": "r²SCAN", "program": "our DFT code", "energy_above_hull_meV_per_atom": 0, "magnetic_order": "none"}, "notes_on_the_results": {"notes": ["Charges from +1 to −1 were calculated, in a supercell of 128 atoms whose images lie 12.2 Å apart. There, at one mean-value k-point, away from Γ, VASP relaxed 14 defect structures with PBEsol, and then, with r²SCAN, the best at each charge that the defect held. A relaxation stops, often at its first step in the second functional, once it is predicted to gain under 4 meV more in the first or 8 meV in the second, and that gain is counted. One that runs out of steps may have up to 50 meV left. The size correction (after Kumagai and Oba) uses a static permittivity of 4.7 to 6.1 by axis. Of three sites it is on the one that is lowest at a charge of +1, by 0.17 and 1.17 eV in PBEsol. Its other charges were started only there, and on another site its levels may differ. Of the five sites that O has, only three were calculated.", "Aligned by the mean electrostatic potential, HSE06's valence-band top lies 0.87 eV below r²SCAN's, and its conduction-band bottom 0.31 eV above r²SCAN's, whose gap is 6.42 eV with the supercell's settings. Unless it is said below, a deep level stays put while those edges move, so its depth changes by that edge's shift.", "The level (+1/−1) takes more than one electron at once (negative U), and there the charge 0 lies 0.46 eV higher.", "At a charge of +1, it has 1 P at 1.61 Å and 1 Be at 1.92 Å, where O had 1 P at 1.51 Å and 1 Be at 1.60 Å. At a charge of −1, it has 1 Be at 1.50 Å, where O had 1 P at 1.51 Å and 1 Be at 1.60 Å (of which 1 P is now 3.18 Å away), and lies 2.3 Å off the site, and one Be atom has moved 0.8 Å off its site.", "At a charge of −1 the defect can capture a hole from the valence-band top, which frees 4.10 eV. The atoms then rearrange, by 11.7 amu^½ Å in mass-weighted distance, and give 2.56 eV to phonons, so the emission peaks at 1.54 eV. Of that relaxation, 0.39 eV is the correction for the cell's size, mostly for the ions' polarisation beyond it. The motion and its forces are only those within the cell. An atom moves by 1.5 Å or more, so that distance is too long if a like site lies nearer. By the forces that set off that motion, the phonons' mean energy is 55 meV, and so the Huang–Rhys factor is 47. That makes the band 0.88 eV wide at half its height in the cold, and 1.00 eV at 300 K. The two states' parabolas cross 0.23 eV up, which is the classical barrier to capture without light. Any error in HSE06's gap passes into these energies. This capture is at the level (0/−1), 4.10 eV above the valence-band top and 3.50 eV below the conduction-band bottom. That isn't among the levels above, since the state at a charge of 0 misses being stable by 0.46 eV where it comes nearest. In that state, with one unpaired electron and 44% of the atoms' spin on one P, it has 1 Be at 1.53 Å, where O had 1 P at 1.51 Å and 1 Be at 1.60 Å (of which 1 P is now 2.29 Å away), and lies 0.7 Å off the site. One pair of parabolas doesn't describe so long a move, so the phonons' energy, the Huang–Rhys factor and the barrier can't be trusted. The hole is taken from its band's edge, though by this method it first traps itself in this crystal, by 0.96 eV, which would lower the zero-phonon line by as much. In our tests in GaN, this method's emission peaks were 0.15 to 0.9 eV too low.", "F₂ and O₂ are taken as no richer than at 1000 K and 1 bar, and all else is at 0 K. With the Fermi level less than 2.51 eV above the valence-band top, or less than 0.99 eV below the conduction-band bottom, its energy is below zero, so it would form until it had pushed the Fermi level back.", "At a charge of −1 it has moved so far that it is really an interstitial beside a vacancy. Only the nearest neighbours are listed, so longer bonds may be left out. HSE06 often makes so wide a gap too narrow, by a few tenths of an eV or, in the widest, by over 2 eV, so levels may lie further from one edge or both than is given, and one just inside the true gap may be missed. The edges' error also passes into the formation energies of charged states, and of those with a shallow or localised carrier."], "on_the_method": {"known_error": "Twenty donors' levels were 0.15 eV from measured ones on average, but the seven deeper than 0.1 eV were 0.4 off and the worst 1.4; formation energies were 0.5 eV off for Schottky and Frenkel pairs, nearly all in halides, and a like calculation of neutral oxygen vacancies was 0.8 eV off."}}, "run_times": {"this_property": ["Our DFT code, r²SCAN single point (32 atoms, 3×3×3 k-mesh): 12 s on 4 vCPUs (AMD EPYC).", "Our DFT code, HSE06 single point with band energies (32 atoms, 16 k-points, bands at 1 k-point): 68 s on 16 vCPUs (AMD EPYC).", "Our DFT code, r²SCAN single point with band energies (32 atoms, 48 k-points, bands at 4 k-points): 10 s on 16 vCPUs (AMD EPYC).", "Our DFT code, r²SCAN DFPT Γ-point phonons, permittivity and Born charges with their ground state (32 atoms, 3×3×3 k-mesh, further k-points of its own for the field's response): 52 s on 16 vCPUs (AMD EPYC).", "pydefect, finite-size charge corrections, 14 runs: 2 to 3 s each on 4 vCPUs, summing to 34 s.", "Its runs, timed or not, include those on the perfect crystal, and any on an element, but not those behind its hull of competing phases."]}}